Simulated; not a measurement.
{"material": "amorphous B₆₅Al₃₅ oxide", "nominal_atomic_percent": {"Al": 14.0, "B": 26.0, "O": 60.0}, "how_its_cells_were_made": "The learned potential PET-MAD-S 1.6 cooled 6 melts of about 100 atoms (starting temperature 3100 to 3500 K) at 87 to 97 K/ps, with its pressure corrected to DFT's, to 45% of their starting temperature, and then to 300 K in a few ps. VASP, in r²SCAN+rVV10 without spin, then relaxed each glass's atoms and volume at 0 K. Springs kept the hot anions from pairing. So fast a quench leaves more disorder than a real glass has, and the composition may really crystallise or unmix.", "cell": "Number 2 of 6. One cell's values scatter about the glass's.", "atoms_in_the_cell": {"Al": 14, "B": 26, "O": 60}, "structure": {"method": "A learned potential's quench, last relaxed in r²SCAN+rVV10 by our DFT code.", "cubic_cell_side_angstrom": 10.82, "positions_angstrom": {"Al": [[7.86, 4.05, 3.04], [7.68, 0.57, 0.31], [6.23, 2.96, 4.82], [5.52, 2.3, 1.67], [3.72, 0.74, 5.87], [4.96, 3.0, 6.82], [0.96, 0.38, 0.34], [10.74, 6.47, 9.33], [7.49, 8.44, 0.07], [3.42, 6.14, 2.32], [9.68, 9.79, 2.25], [10.65, 8.79, 10.73], [7.94, 4.12, 6.56], [1.57, 10.39, 3.95]], "B": [[3.63, 2.33, 8.66], [0.54, 5.96, 4.81], [4.52, 5.36, 4.83], [9.77, 0.77, 9.47], [2.98, 9.72, 7.51], [10.0, 0.93, 4.45], [7.4, 6.98, 6.87], [9.07, 4.21, 8.99], [8.72, 1.57, 2.72], [10.04, 7.44, 3.42], [1.09, 1.74, 5.65], [4.25, 8.0, 8.74], [4.88, 6.49, 10.62], [0.82, 6.64, 1.37], [7.45, 5.74, 1.22], [0.78, 10.43, 8.52], [3.11, 2.04, 0.31], [1.49, 4.16, 6.2], [2.07, 7.76, 4.12], [4.18, 4.75, 9.24], [7.43, 3.4, 10.77], [2.16, 5.5, 8.07], [5.57, 10.18, 1.57], [5.12, 7.18, 6.52], [8.67, 8.1, 8.51], [3.69, 9.14, 2.74]], "O": [[7.1, 4.44, 0.75], [0.43, 9.85, 1.36], [2.93, 1.92, 9.7], [4.34, 7.17, 7.65], [0.54, 4.73, 5.44], [4.75, 7.72, 9.98], [7.83, 3.91, 4.79], [10.75, 7.18, 2.24], [2.92, 5.27, 9.21], [8.62, 7.52, 7.28], [9.95, 8.07, 9.14], [1.41, 8.8, 4.58], [10.48, 0.34, 8.31], [6.68, 2.86, 6.71], [8.86, 2.81, 2.3], [4.43, 3.51, 8.57], [4.95, 4.24, 5.54], [3.74, 9.93, 6.41], [1.1, 6.3, 8.11], [10.72, 0.11, 3.59], [4.11, 2.79, 0.79], [9.27, 3.98, 7.67], [4.62, 6.6, 5.39], [8.15, 3.38, 9.65], [3.06, 10.26, 3.09], [8.47, 0.46, 9.61], [8.72, 1.24, 4.08], [1.6, 2.8, 6.3], [8.0, 5.69, 2.45], [0.61, 7.14, 0.06], [2.04, 0.88, 5.11], [10.19, 6.53, 4.46], [7.14, 6.83, 0.51], [9.71, 5.17, 9.71], [5.43, 0.6, 2.02], [4.85, 9.09, 2.01], [6.57, 9.94, 0.6], [8.62, 0.46, 1.86], [3.47, 9.12, 8.64], [7.59, 8.52, 9.17], [5.2, 5.36, 9.82], [3.8, 1.7, 7.46], [4.95, 1.76, 5.25], [4.54, 6.32, 1.06], [2.47, 4.79, 6.93], [6.26, 3.1, 3.04], [9.35, 8.58, 3.47], [1.84, 5.85, 1.67], [6.84, 2.16, 0.38], [3.13, 7.86, 3.13], [10.58, 1.56, 5.5], [1.0, 9.93, 9.82], [10.5, 1.33, 10.48], [4.07, 5.17, 3.58], [1.78, 6.48, 4.48], [9.05, 9.0, 0.7], [1.7, 10.26, 7.53], [2.24, 1.31, 1.02], [7.2, 5.66, 6.86], [6.34, 7.81, 6.54]]}}, "density": {"method": "The volume that VASP's r²SCAN+rVV10 gave after the learned potential's quench.", "known_error": "It was 4% from the measured density (root mean square) in 45 oxide glasses and dense films.", "g_per_cm3": 2.12}, "thermal_conductivity": {"method": "Calculated by the harmonic theory of Allen and Feldman, in r²SCAN+rVV10 without spin, by our plane-wave PAW DFT code. That relaxed the cell's atoms again at its volume, to 0.003 eV/Å, and found its force constants by perturbation theory, at 500 eV and Γ. They were interpolated to 4×4×4 wavevectors, with the long-ranged forces of the Born charges. A mode's diffusivity sums its couplings to the others by the heat flux, and we gave that sum's delta function a Gaussian's standard deviation of 1.9 meV, which is four spacings of the lower half of the modes. The modes have Bose–Einstein statistics, and the structure is frozen at every temperature. Anharmonicity, the long free paths of sound waves, any electrons' heat and a film's interfaces are left out.", "known_error": "It usually reads low, and it failed its check on films. For about 55 bulk oxide glasses at room temperature, it gave a median 0.8 of the measured value, and 0.65 to 1.1 for eight in ten. About a quarter of those were measured as diffusivities, which we multiplied by our own heat capacities. For 19 oxide and nitride films the median was 0.8 too, but that range was 0.5 to 1.6, and it predicted the changes between one laboratory's films no better than assuming none. In–Zn and In–Ga–Zn oxides read 0.45 to 0.75, and no oxide of Hf or Zr could be checked. Other temperatures are nearly unchecked, and the cold values can be much lower still, as Si₃N₄'s was at 100 K.", "at_300_k_w_per_m_k": 0.657, "along_x_y_and_z_at_300_k_w_per_m_k": [0.584, 0.743, 0.645], "by_temperature_w_per_m_k": {"100 K": 0.299, "150 K": 0.421, "200 K": 0.519, "250 K": 0.596, "300 K": 0.657, "400 K": 0.748, "500 K": 0.811, "600 K": 0.855}}, "dielectric_response": {"method": "Perturbation theory in r²SCAN+rVV10 by our DFT code, on a shifted 2×2×2 mesh, with the ions' part from the harmonic modes at Γ. One soft mode can dominate that part in a cell.", "known_error": "These weren't themselves checked against measurements. In 356 oxide cells both constants were a median 2% above those of a method in VASP, whose static constant erred by about 25% against measured oxides. That one was 1.6 to 1.8 times too high for five of nine films with much La or Zr, and only 0.4 to 0.6 of the four highest measured constants, those of Nb₂O₅, SrTa₂O₆, LaLuO₃ and a bismuth borate.", "electronic_dielectric_constant": 2.25, "static_dielectric_constant": 4.31, "mean_born_charges_e": {"Al": 2.68, "B": 2.16, "O": -1.56}}, "run_times": ["r²SCAN+rVV10 relaxation, perturbation theory with a field and Allen–Feldman sums in our DFT code (100 atoms): 386 s on 16 vCPUs (AMD EPYC)."]}